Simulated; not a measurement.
{"formula": "HoMoB4", "space_group": "Pbam", "property": "point defect", "of": {"defect": "Si on B's site", "site": ["B", "4h", 0.2132, 0.8139, 0.5]}, "method": {"name": "HSE06 supercell at one k-point, with the atoms held where r²SCAN left them after a search in PBEsol, and corrected for its size", "program": "VASP 6.6.1, with our DFT code for the band gap and the permittivities, and pydefect 0.10.1 for the correction"}, "notes": ["Only the nearest neighbours are listed, so longer bonds may be left out.", "A shallow level's depth isn't the hybrid's own, since the model takes its mass and permittivity from the study in r²SCAN.", "The remaining notes are on the crystal's structure and ground state.", "Ho is calculated as trivalent, with its 4f electrons held in the core, so their moment and levels are left out. Its PAW file is pslibrary's, regenerated with an added f projector that was set by agreement with VASP.", "In an intermetallic compound, boride, carbide or silicide of a transition metal, the gap in r²SCAN can be too wide as well as too narrow."], "caution": "Some of these results are doubtful; see the notes after them.", "structure": {"cell": {"a": 6.003, "b": 11.597, "c": 3.609}, "sites": [["Ho", "4g", 0.1274, 0.1494, 0], ["Mo", "4g", 0.129, 0.4168, 0], ["B", "4h", 0.0238, 0.6937, 0.5], ["B", "4h", 0.1142, 0.5476, 0.5], ["B", "4h", 0.1333, 0.9682, 0.5], ["B", "4h", 0.2132, 0.8139, 0.5]], "relaxed_in": "r²SCAN", "starting_structure": "a calculated one from the Materials Project"}, "values": {"host_band_gap_eV": 0.51, "stable_charges": [1, 0], "further_charges_may_be_stable": true, "transition_levels": [{"charges": "+1/0", "above_valence_band_eV": 0.51, "below_conduction_band_eV": 0.0, "kind": "shallow donor"}]}, "ground_state": {"method": "r²SCAN", "program": "our DFT code", "energy_above_hull_meV_per_atom": 0, "magnetic_order_without_4f_moments": "none"}, "notes_on_the_results": {"notes": ["Charges from +1 to −1 were calculated, in a supercell of 96 atoms whose images lie 9.4 Å apart. There, at one mean-value k-point, away from Γ, VASP relaxed twelve defect structures with PBEsol, and then, with r²SCAN, the best at each charge that the defect held. A relaxation stops, often at its first step in the second functional, once it is predicted to gain under 4 meV more in the first or 8 meV in the second, and that gain is counted. One that runs out of steps may have up to 50 meV left. The size correction (after Kumagai and Oba) uses a static permittivity of 29 to 35 by axis, from our DFT code's perturbation theory with r²SCAN. That functional gives this crystal a direct gap of only 0.46 eV, so the permittivity is a rough one, from a coarse k-mesh that avoids the points of high symmetry. Of three sites it is on the one that is lowest at a charge of +1, by 0.31 and 1.30 eV in PBEsol. Its other charges were started only there, and on another site its levels may differ. Of the four sites that B has, only three were calculated.", "VASP then ran HSE06 on two of the defect's structures and on the perfect cell, with the atoms held. Those are the states that were stable in r²SCAN or might become so, and the hybrid hasn't tested any other charge. The valence-band top is the perfect cell's highest level, moved by r²SCAN's step from its k-point to the true top, and the gap of 0.5 eV is HSE06's by our DFT code. The 4f electrons of Ho are held in the core, so any band edge, level or trapping that they would bring is left out.", "As the Fermi level rises through the gap, the defect's charge goes from +1 to 0. (+1/0) is shallow: no deeper state of its electron was found, and a hydrogen-like model with a calculated band mass of 0.49 free-electron masses binds it by under 0.01 eV. No negative state was found to be stable in the gap.", "Counting from the valence-band top, the study from r²SCAN's energies, in the same gap, has (+1/0) shallow, under 0.01 eV from the conduction-band bottom by a hydrogen-like model.", "At a charge of +1, it has 3 B at 1.94 to 2.03 Å, where B had 3 B at 1.80 to 1.87 Å.", "In HSE06 some of the charge is in a band at a charge of 0, so that state is left out.", "At a charge of −1 the extra electrons spread widely from each of the search's usual starting structures that settled in PBEsol, whose conduction band lies too low. So four distorted starting structures were relaxed again at a k-point where that band lies 0.14 eV higher. None gave a settled structure with those electrons localised in the gap. A DX centre isn't ruled out.", "These further numbers aren't settled. A state at a charge of 0 isn't counted, since some of the charge is in a band. If it is counted, then by HSE06's own states, at +1 and 0, (+1/0) lies 0.20 eV inside the conduction band. The energy of so spread an electron depends on the cell. At its one k-point, the perfect crystal's lowest empty level lies 0.47 eV above the conduction-band bottom, and the electron gains up to 0.13 eV by exchange with itself."], "on_the_method": {"known_error": "Twenty donors' levels were 0.13 eV from measured ones on average, but the eight deeper than 0.1 eV were 0.3 off and the worst 1.2."}}, "run_times": {"this_property": ["Our DFT code, r²SCAN single point (24 atoms, 32 k-points): 18 s on 4 vCPUs (Intel Xeon).", "Our DFT code, HSE06 single point with band energies (24 atoms, 64 k-points, bands at 6 k-points): 5.6 min on 16 vCPUs (Intel Xeon).", "Our DFT code, r²SCAN single point with band energies (24 atoms, 72 k-points, bands at 4 k-points): 20 s on 4 vCPUs (Intel Xeon).", "Our DFT code, r²SCAN DFPT permittivity and Born charges with their ground state (24 atoms, 30 k-points): 70 s on 16 vCPUs (AMD EPYC).", "Our DFT code, r²SCAN DFPT Γ-point phonons with their ground state (24 atoms, 30 k-points): 23 min on 16 vCPUs (Intel Xeon).", "pydefect, finite-size charge corrections, 12 runs: 2 to 4 s each on 4 vCPUs, summing to 26 s.", "Its runs, timed or not, include those on the perfect crystal, and the semilocal search for the defect's structures."]}}